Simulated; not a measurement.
{"formula": "Nb4WRh", "space_group": "P2/m", "property": "Bader charges", "method": {"name": "r²SCAN, with Bader's analysis of the density", "program": "our DFT code", "known_error": "In our tests on over 100 crystals, our DFT code's and VASP's mean charges of an element differed by 0.01 e in the median, and by about 0.3 e at most, in perchlorates, where our DFT code's match a calculation with all the electrons."}, "notes": ["Sites are numbered by element in the order of the structure's list, and are given only where an element's atoms differ by 0.05 e or more.", "A Bader charge is not an oxidation state: in a salt it's usually smaller, and in an alloy it also counts how the atoms share the space.", "Our own script averages the atoms' charges, and gives any maximum of the density on a bond between two like atoms of a non-metal or metalloid to those atoms.", "Electrons between the atoms, as in an electride, count as an atom's unless the density has a maximum there.", "The values leave out spin–orbit coupling."], "values": {"mean_charges_e": {"Nb": 0.53, "W": -0.82, "Rh": -1.3}, "charges_of_unlike_sites_e": {"Nb1": 0.16, "Nb2": 0.14, "Nb3": 0.53, "Nb4": 0.67, "Nb5": 0.77}, "mean_basin_volumes_Å3": {"Nb": 15.4, "W": 19.6, "Rh": 19.8}}, "structure": {"cell": {"a": 7.215, "b": 3.253, "c": 9.085, "beta": 108.24}, "sites": [["Nb", "1a", 0, 0, 0], ["Nb", "1c", 0, 0, 0.5], ["Nb", "2n", 0.0041, 0.5, 0.2492], ["Nb", "2n", 0.3358, 0.5, 0.5824], ["Nb", "2n", 0.3372, 0.5, 0.0864], ["W", "2m", 0.3381, 0, 0.3317], ["Rh", "2m", 0.3331, 0, 0.8349]], "relaxed_in": "r²SCAN", "starting_structure": "a calculated one from the Alexandria database"}, "ground_state": {"method": "r²SCAN", "program": "our DFT code", "energy_above_hull_meV_per_atom": 44, "magnetic_order": "none"}, "run_times": {"this_property": ["Our DFT code, r²SCAN single point with Bader charges (12 atoms, 440 k-points): 23 s on 16 vCPUs (AMD EPYC)."]}}